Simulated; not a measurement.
{"formula": "CoMn5O12", "space_group": "C2/m", "property": "orbital make-up of the electronic states", "method": {"name": "r²SCAN+U+rVV10 (U = 2.3 eV on Co and 1.7 eV on Mn), with Löwdin's projections of the states", "program": "our DFT code", "known_error": "In our tests on eleven compounds of Cr to Ni, VASP's U, which acts on other orbitals than our DFT code's, gave the d states 1 to 9 points more of the valence edge, in one made the lowest empty state another band's, and moved the d states' centre up by up to 0.4 eV and the anion's p down by up to 0.6 in the five where those were compared, while another choice of orbitals often changes a share by 10 to 60% of itself."}, "notes": ["Our DFT code projects the states on free atoms' orbitals, made orthogonal by Löwdin's method, and our own script averages over energy, so counts and shares are approximate.", "A shell's centre is the mean energy of the middle 80% of its filled states, over all its element's atoms, and its marks are the means around their 10% and 90% points. Its count includes its share of the bonds, so a formally empty shell has one too.", "What a shell has below the lowest energy that is counted, as in the 2s bands of N, O and F, is left out, so its count can be short.", "Energies are from the valence-band top, and states are counted down to −12 eV. A shell may have gaps between its marks, so its centre is a mean and needn't be a level. Weight in a distant band can pull a mark far out, and the centre too.", "The U lowers the filled states of the shell that it acts on and raises the empty ones, so these figures depend on its size.", "The shares of the highest filled and the lowest empty state are means over any states that are degenerate with them. Those within 0.3 eV can differ, since a flatter band nearby can outweigh that state.", "The rest of the states lies in shells that aren't named, such as most elements' outer s, or in no orbital, as between the atoms. Most metals' empty p shells aren't projected on, so their neighbours' counts and shares take in part of that weight.", "The remaining notes are on the crystal's structure and ground state.", "In our tests on oxides, the gap in r²SCAN with a U missed measured ones by 0.5 eV on average, and was about as often too wide as too narrow.", "r²SCAN+U+rVV10 can choose the wrong magnetic order, or give one to a crystal that really has none."], "caution": "The crystal's structure or ground state is in some doubt; see the notes after the results.", "structure": {"cell": {"a": 4.944, "b": 8.564, "c": 8.955, "beta": 79.4}, "sites": [["Co", "2a", 0, 0, 0], ["Mn", "2d", 0, 0.5, 0.5], ["Mn", "4g", 0, 0.3333, 0], ["Mn", "4h", 0, 0.1667, 0.5], ["O", "4i", 0.2028, 0, 0.3922], ["O", "4i", 0.3663, 0, 0.8933], ["O", "8j", 0.1298, 0.1654, 0.1067], ["O", "8j", 0.2025, 0.3332, 0.3921]], "relaxed_in": "r²SCAN+U+rVV10 (U = 2.3 eV on Co and 1.7 eV on Mn)", "starting_structure": "a calculated one from the Alexandria database"}, "values": {"filled_shells": {"Co 3d": {"electrons_per_atom": 6.9, "centre_eV": -3.62, "lower_mark_eV": -5.8, "upper_mark_eV": -1.0}, "Mn 3d": {"electrons_per_atom": 4.8, "centre_eV": -3.84, "lower_mark_eV": -6.1, "upper_mark_eV": -1.3}, "O 2p": {"electrons_per_atom": 4.8, "centre_eV": -2.89, "lower_mark_eV": -5.4, "upper_mark_eV": -0.7}}, "shares_within_0.3_eV_of_the_valence_band_top_percent": {"O 2p": 85, "Mn 3d": 11, "Co 3d": 2, "the rest": 2}, "shares_within_0.3_eV_of_the_conduction_band_bottom_percent": {"Co 3d": 54, "O 2p": 33, "Mn 3d": 10, "the rest": 3}, "shares_of_the_highest_filled_state_percent": {"O 2p": 79, "Mn 3d": 18, "the rest": 3}, "shares_of_the_lowest_empty_state_percent": {"O 2p": 43, "Co 3d": 31, "Mn 3d": 20, "the rest": 7}, "other_spins_edge_below_the_valence_band_top_eV": 0.14, "other_spins_edge_above_the_conduction_band_bottom_eV": 0.08, "top_and_bottom_have_opposite_spins": false}, "ground_state": {"method": "r²SCAN+U+rVV10", "program": "our DFT code", "energy_above_hull_meV_per_atom": 97, "magnetic_order": "ferromagnetic"}, "notes_on_the_results": {"notes": ["The remaining notes are on the crystal's structure and ground state.", "The electrons with a U may settle in several states, and this is the lowest that a search found in this cell."]}, "run_times": {"this_property": ["Our DFT code, r²SCAN+U+rVV10 single point with density of states (18 atoms, 108 k-points, 1,183-point k-mesh for the density of states, spin-polarised): 85 s on 16 vCPUs (AMD EPYC)."]}}